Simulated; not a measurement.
{"formula": "C10H8ClN3O4", "space_group": "P2_1", "property": "relaxed structure and formation energy", "method": {"name": "r²SCAN+rVV10", "program": "dft", "known_error": "On molecular and organic crystals with hydrogen in our tests, none with a Hubbard U, it put 14 formation energies 0.1 eV per atom below their measured enthalpies, and made volumes 5% too small, on average. Its competing phases and elements may have used any of our builds. Put on one zero, their energies agreed within 0.13 meV per atom in nine of ten, but about one magnetic run in fifty ended in another state."}, "notes": ["The hull is built from a list of measured and predicted phases of these elements, in the same method. Most of those were relaxed by a learned potential and then loosely by DFT, which in a few left the potential's cell as it was.", "The formation energy leaves out zero-point energy, which matters with so much hydrogen, and in our tests those of compounds rich in N–H bonds lay 0.06 to 0.19 eV per atom below their measured enthalpies.", "The cohesive energy is relative to free atoms, and not to free molecules.", "An organic compound can lie far above the hull and still keep, since its bonds change only over high barriers.", "The groups are judged by their atoms' distances, and leave out bonds to metals.", "A label such as C1 counts that element's sites, in the structure's order.", "The formation energy is relative to graphite, H₂ molecules, O₂ molecules, N₂ molecules and Cl₂ molecules.", "Our list of phases has no other structure of this formula, so none was compared.", "In a crystal of molecules, the gap in r²SCAN+rVV10 was typically 35 to 45% narrower than by G₀W₀ in our tests."], "structure": {"cell": {"a": 9.001, "b": 5.662, "c": 10.529, "beta": 97.53}, "sites": [["C", "2a", 0.0147, 0, 0.3161], ["C", "2a", 0.0562, 0.1665, 0.412], ["C", "2a", 0.1056, 0.8017, 0.3097], ["C", "2a", 0.1279, 0.5445, 0.7734], ["C", "2a", 0.1841, 0.1398, 0.499], ["C", "2a", 0.2334, 0.7666, 0.3969], ["C", "2a", 0.2488, 0.0685, 0.0681], ["C", "2a", 0.2692, 0.9377, 0.4903], ["C", "2a", 0.3618, 0.1709, 0.1483], ["C", "2a", 0.4404, 0.824, 0.0915], ["H", "2a", 0.0142, 0.82, 0.5829], ["H", "2a", 0.1366, 0.1279, 0.0355], ["H", "2a", 0.2177, 0.2708, 0.5722], ["H", "2a", 0.2368, 0.7268, 0.975], ["H", "2a", 0.3018, 0.61, 0.3942], ["H", "2a", 0.3682, 0.3365, 0.1986], ["H", "2a", 0.4117, 0.5424, 0.7884], ["H", "2a", 0.4901, 0.171, 0.9146], ["O", "2a", 0.1187, 0.5605, 0.891], ["O", "2a", 0.2433, 0.5689, 0.7192], ["O", "2a", 0.4177, 0.0356, 0.6778], ["O", "2a", 0.4878, 0.7446, 0.567], ["N", "2a", 0.3008, 0.8527, 0.0336], ["N", "2a", 0.4004, 0.9033, 0.5846], ["N", "2a", 0.4798, 0.0152, 0.1613], ["Cl", "2a", 0.056, 0.5867, 0.1946]], "relaxed_in": "r²SCAN+rVV10", "before_relaxation": {"source": "a measured one from the Crystallography Open Database", "space_group": "P2_1", "cell": {"a": 9.078, "b": 5.928, "c": 10.771, "beta": 99}, "sites": [["C", "2a", 0.0132, 0, 0.3186], ["C", "2a", 0.0573, 0.1585, 0.4126], ["C", "2a", 0.1003, 0.8091, 0.3143], ["C", "2a", 0.131, 0.5431, 0.7715], ["C", "2a", 0.1858, 0.1292, 0.4998], ["C", "2a", 0.2295, 0.7738, 0.4007], ["C", "2a", 0.2458, 0.0511, 0.07], ["C", "2a", 0.2673, 0.9366, 0.491], ["C", "2a", 0.3576, 0.149, 0.1489], ["C", "2a", 0.4372, 0.8267, 0.0898], ["H", "2a", 0.002, 0.7911, 0.583], ["H", "2a", 0.146, 0.1101, 0.042], ["H", "2a", 0.218, 0.2401, 0.563], ["H", "2a", 0.241, 0.7341, 0.974], ["H", "2a", 0.282, 0.6471, 0.3968], ["H", "2a", 0.358, 0.2891, 0.196], ["H", "2a", 0.424, 0.5181, 0.786], ["H", "2a", 0.5, 0.2041, 0.919], ["O", "2a", 0.1206, 0.5719, 0.8842], ["O", "2a", 0.2453, 0.551, 0.7218], ["O", "2a", 0.4216, 0.0235, 0.6767], ["O", "2a", 0.487, 0.7521, 0.5668], ["N", "2a", 0.2979, 0.8507, 0.0337], ["N", "2a", 0.4018, 0.9004, 0.5847], ["N", "2a", 0.4764, 0.0045, 0.1597], ["Cl", "2a", 0.0482, 0.6011, 0.2025]]}}, "values": {"formation_energy_eV_per_atom": -0.234, "energy_above_hull_meV_per_atom": 359, "cohesive_energy_eV_per_atom": 4.96, "band_gap_eV": 2.6, "gap_is_direct": false, "least_direct_gap_eV": 2.64, "density_g_per_cm3": 1.68, "volume_Å3_per_atom": 10.23, "magnetic_order": "none", "covalent_groups_of_non_metals_per_formula_unit": {"C7H3ClNO4": 1, "C3H5N2": 1}, "dimensions_of_bonding": 0, "is_polar": true, "nearest_neighbours_Å": {"H–N": 1.06, "C–H": 1.07, "O–N": 1.22, "C–O": 1.25, "C–C": 1.36, "C–Cl": 1.73}, "neighbours": {"C1": "3 C (2 at 1.40 and 1 at 1.51 Å)", "C2, C5 and C6": "1 H at 1.08 Å and 2 C at 1.38 to 1.40 Å (C–C–C 118 to 122°)", "C3": "2 C at 1.39 and 1.40 Å (122° apart) and 1 Cl at 1.73 Å", "C4": "2 O at 1.25 and 1.26 Å (127° apart) and 1 C at 1.51 Å", "C7 and C9": "1 H at 1.07 to 1.08 Å, 1 C at 1.36 Å and 1 N at 1.37 Å (C–C–N 107°)", "C8": "2 C at 1.39 Å and 1 N at 1.45 Å", "C10": "1 H at 1.08 Å and 2 N at 1.33 Å (N–C–N 109°)", "H1, H2, H3, H5, H6 and H8": "1 C at 1.07 to 1.08 Å", "H4 and H7": "1 N at 1.06 Å, facing 1 O at 1.60 Å (N–H···O 171 to 176°)", "O1 and O2": "1 C at 1.25 to 1.26 Å", "O3 and O4": "1 N at 1.22 to 1.23 Å", "N1 and N3": "1 H at 1.06 Å and 2 C at 1.33 to 1.37 Å (C–N–C 109°)", "N2": "2 O at 1.22 and 1.23 Å (123° apart) and 1 C at 1.45 Å", "Cl": "1 C at 1.73 Å"}, "lowest_mixture_of_other_formulas": [{"formula": "C", "share_of_atoms": 0.288}, {"formula": "NH4Cl", "space_group": "P-43m", "share_of_atoms": 0.231, "formation_energy_eV_per_atom": -0.706, "structure_is_from": "the Materials Project"}, {"formula": "C3H3O3N3", "space_group": "C2/c", "share_of_atoms": 0.231, "formation_energy_eV_per_atom": -0.711, "structure_is_from": "the Materials Project"}, {"formula": "NH4HCO3", "space_group": "Pccn", "share_of_atoms": 0.192, "formation_energy_eV_per_atom": -0.965, "structure_is_from": "the Materials Project"}, {"formula": "CO2", "space_group": "Pa-3", "share_of_atoms": 0.058, "formation_energy_eV_per_atom": -1.384, "structure_is_from": "the Materials Project"}], "energy_above_that_mixture_meV_per_atom": 359}, "measured": ["Measured at 298 K: a = 9.078 Å, b = 5.928 Å, c = 10.771 Å and β = 99.00° (Ishida et al., Acta Crystallographica E, 2001; COD 2200394). The relaxed volume is 7.1% smaller. In the measured cell, the relaxed fractional coordinates put every atom but H within 0.16 Å of its measured place, and every H within 0.31 Å. A measured place of H is often rough, above all where it was found with X-rays, which hardly see H and put it too near the atom that it is bonded to."], "notes_on_the_results": {"notes": ["DFT reaches this structure both by itself and after a learned potential has taken the relaxation's first steps. No distortion of lower symmetry was looked for, except any that an order of spins or orbitals brings, so the crystal may be unstable against one.", "Its volume ends 7% smaller than in the measured structure from which it began. The calculation leaves out thermal and zero-point expansion.", "The strongest bonds, judged by their lengths, form separate C₇H₃O₄NCl and C₃H₅N₂ groups, and the shortest contact between those is H–O at 1.60 Å. Between atoms other than H it is O–N at 2.65 Å.", "No moments survive from a start with parallel spins.", "The band gap is indirect, from the zone-boundary point k = (0.5, 0, 0) to a point near k = (0.5, 0.4, −0.25). The least direct gap lies at a point near k = (0.49, 0.37, 0.01). Here k is in the reciprocal axes of the conventional cell."]}, "run_times": {"relaxation_and_ground_state": ["The learned potential PET-MAD, first guess at the structure, which DFT may not use (52 atoms): 30 s on 4 vCPUs (AMD EPYC).", "r²SCAN+rVV10 single point, 2 runs (52 atoms, 18 k-points, spin-polarised): 20 to 23 s each on 16 vCPUs (Intel Xeon).", "r²SCAN+rVV10 relaxation, 3 runs (52 atoms): from 20 s (12 k-points, 10 steps) to 34 s (18 k-points, 13 steps) on 16 vCPUs, summing to 80 s.", "r²SCAN+rVV10 single point with band energies, 3 runs (52 atoms, 24 k-points): from 19 s (bands at 15 k-points) to 55 s (bands at 62 k-points) on 16 vCPUs (Intel Xeon), summing to 1.8 min.", "Together these used 64 vCPU-minutes."]}}